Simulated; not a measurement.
{"formula": "BaAgAs", "space_group": "P6_3/mmc", "property": "point defect", "of": {"defect": "interstitial Ag"}, "method": {"name": "DD-RSH-CAM supercell at one k-point, with the atoms held where r²SCAN+rVV10 left them after a search in PBEsol, and corrected for its size", "program": "VASP 6.6.1, with our DFT code for the band gap and the permittivities, our DFT code for the step to the valence-band top, and pydefect 0.10.1 for the correction", "known_error": "This sort of defect wasn't checked systematically, but donors' levels deeper than 0.1 eV were 0.4 eV from measured ones on average, and anion vacancies' 0.2 eV. Any check of this hybrid's levels against measurement, here or in the notes, used r²SCAN's step from the supercell's highest filled level to the valence-band top. None was repeated with the hybrid's own step, which is used here. That step is calculated in our DFT code, and is taken to be the same in VASP."}, "notes": ["Those differ slightly, which adds to the error of any difference between the runs, and can by itself fail a check.", "Where Ag has a partly filled d or f shell, its levels are less sure, since its structures and spins come from semilocal functionals, and a hybrid too can misplace such a shell.", "Only its likeliest places were calculated, so a lower one may have been missed. Only the nearest neighbours are listed, so longer bonds may be left out."], "caution": "Some of these results are doubtful; see the notes after them.", "values": {"host_band_gap_eV": 0.7, "stable_charges": [1, -1], "further_charges_may_be_stable": true, "transition_levels": [{"charges": "+1/-1", "above_valence_band_eV": 0.41, "below_conduction_band_eV": 0.29}]}, "structure": {"cell": {"a": 4.607, "c": 8.91}, "sites": [["Ba", "2a", 0, 0, 0], ["Ag", "2c", "1/3", "2/3", 0.25], ["As", "2d", "1/3", "2/3", 0.75]], "relaxed_in": "r²SCAN+rVV10", "starting_structure": "a measured one from the Crystallography Open Database"}, "ground_state": {"method": "r²SCAN+rVV10", "program": "our DFT code", "energy_above_hull_meV_per_atom": 0, "magnetic_order": "none"}, "notes_on_the_results": {"notes": ["Charges from +3 to −3 were calculated, in a supercell of 48 atoms whose images lie 12.0 Å apart. There, at one mean-value k-point, away from Γ, VASP relaxed 14 defect structures with PBEsol, and then, with r²SCAN+rVV10, the best at each charge that the defect held. A relaxation stops, often at its first step in the second functional, once it is predicted to gain under 4 meV more in the first or 8 meV in the second, and that gain is counted. One that runs out of steps may have up to 50 meV left. The size correction (after Kumagai and Oba) uses a static permittivity of 20 to 22 by axis, from our DFT code's perturbation theory with r²SCAN. That functional gives this crystal a direct gap of only 0.41 eV, so the permittivity is a rough one, from a coarse k-mesh that avoids the points of high symmetry.", "VASP then ran DD-RSH-CAM on four of the defect's structures and on the perfect cell, with the atoms held. Those are the states that were stable in r²SCAN or might become so, with any other spin that lay lowest in PBEsol but that neither of the two could hold, and the hybrid hasn't tested any other charge. The valence-band top is the perfect cell's highest level, moved by DD-RSH-CAM's own step from its k-point to the true top, and the gap of 0.7 eV is DD-RSH-CAM's by our DFT code. The step from the perfect cell's highest filled level to the valence-band top is 0.55 eV, by two DD-RSH-CAM runs in our DFT code on r²SCAN+rVV10's structures: the perfect supercell at its one k-point, and the crystal's own cell on a k-mesh. Having only one k-point shifts that level, usually downwards through the exact exchange, and counting the step from it cancels that error. DD-RSH-CAM's share of exact exchange falls from 100% at short range to 8% at long range, which is the inverse of the crystal's electronic permittivity, and is half way between at 0.4 Å.", "As the Fermi level rises through the gap, the defect's charge goes from +1 to −1. (+1/−1) lies 0.41 eV above the valence-band top and 0.29 eV below the conduction-band bottom. It takes more than one electron at once, but there the charge 0 lies 0.03 eV higher, so near that a negative U isn't shown.", "Counting from the valence-band top, the study from r²SCAN+rVV10's energies, in HSE06's gap of 0.7 eV, has (+1/−1) at 0.39 eV. That puts (+1/−1) 0.30 eV below HSE06's conduction-band bottom.", "At a charge of +1, it has 2 As at 2.54 to 2.60 Å, 2 Ag at 2.70 to 2.73 Å and 2 Ba at 2.89 Å. At a charge of −1, it has 1 As at 2.45 Å and 3 Ag at 2.69 to 2.97 Å, and one As atom has moved 1.1 Å away from it.", "The remaining notes are on the crystal's structure and ground state.", "In r²SCAN+rVV10, a gap as narrow as this crystal's is often half the real one, or less."]}, "run_times": {"this_property": ["Our DFT code, r²SCAN DFPT permittivity and Born charges with their ground state (6 atoms, 320 k-points, further k-points of its own for the field's response): 48 s on 16 vCPUs (AMD EPYC).", "Our DFT code, RPA@r²SCAN dielectric matrix at one q-point with its ground state (6 atoms, 4 k-points, 683 empty bands, 150 eV screening cutoff): 11 s on 16 vCPUs (Intel Xeon).", "Our DFT code, DD-RSH-CAM single point (6 atoms, 108 k-points): 50 s on 16 vCPUs (Intel Xeon).", "Our DFT code, r²SCAN single point, 2 runs (6 atoms): 6 s (75 k-points) and 8 s (320 k-points) on 4 vCPUs (AMD EPYC).", "Our DFT code, r²SCAN single point with band energies, 2 runs (6 atoms, 196 k-points): 8 s (bands at 3 k-points) and 19 s (bands at 76 k-points) on 4 vCPUs (AMD EPYC).", "Our DFT code, HSE06 single point (6 atoms, 108 k-points): 23 s on 16 vCPUs (Intel Xeon).", "Our DFT code, r²SCAN single point with band energies (6 atoms, 196 k-points, bands at 4 k-points): 10 s on 4 vCPUs (Intel Xeon).", "Our DFT code, r²SCAN DFPT permittivity and Born charges with their ground state (6 atoms, 75 k-points): 5.0 min on 4 vCPUs (Intel Xeon).", "Our DFT code, r²SCAN DFPT Γ-point phonons with their ground state (6 atoms, 75 k-points): 16 min on 4 vCPUs (Intel Xeon).", "pydefect, finite-size charge corrections, 19 runs: 2 to 4 s each on 4 vCPUs, summing to 41 s.", "Our DFT code, DD-RSH-CAM single point of the perfect supercell for the step to the valence-band top (48 atoms, 1 k-point): 16 s on 16 vCPUs (Intel Xeon).", "Our DFT code, DD-RSH-CAM single point with band edges for the step to the valence-band top (6 atoms, 147 k-points): 8 s on 16 vCPUs (Intel Xeon).", "Its runs, timed or not, include those on the perfect crystal, and the semilocal search for the defect's structures."]}}